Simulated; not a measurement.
{"formula": "Cs3ScV2O8", "space_group": "P-3m1", "property": "relaxed structure and formation energy", "method": {"name": "r²SCAN", "program": "dft", "known_error": "On oxides and halides in our tests, it missed measured formation enthalpies by 0.07 eV per atom and volumes by 1% on average. Its competing phases and elements may have used any of our builds. Put on one zero, their energies agreed within 0.13 meV per atom in nine of ten, but about one magnetic run in fifty ended in another state."}, "notes": ["A learned potential took the relaxation's first steps, and DFT finished it. No distortion of lower symmetry was looked for, except any that an order of spins or orbitals brings, so the crystal may be unstable against one.", "The hull is built from a list of measured and predicted phases of these elements, in the same method. Most of those were relaxed by a learned potential and then loosely by DFT, which in a few left the potential's cell as it was.", "In our tests the cohesive energies of 22 transition metals missed by 0.4 eV per atom on average, and a compound carries its elements' errors in proportion.", "A label such as Cs1 counts that element's sites, in the structure's order.", "The formation energy is relative to bcc Cs, hcp Sc (ferromagnetic in r²SCAN, unlike the real metal; the moments lower that metal by about 40 meV per Sc atom), bcc V and O₂ molecules.", "Our list of phases has no other structure of this formula, so none was compared.", "In a chromate or an alkali metal's vanadate, the gap in r²SCAN can be too wide, as four were by 15 to 23% in our tests."], "structure": {"cell": {"a": 5.914, "c": 8.339}, "sites": [["Cs", "1a", 0, 0, 0], ["Cs", "2d", "1/3", "2/3", 0.2577], ["Sc", "1b", 0, 0, 0.5], ["V", "2d", "1/3", "2/3", 0.7058], ["O", "2d", "1/3", "2/3", 0.9055], ["O", "6i", 0.1721, 0.8279, 0.6426]], "relaxed_in": "r²SCAN", "before_relaxation": {"source": "a calculated one, made by putting other elements into a structure from the Materials Project or the Crystallography Open Database and relaxing it with the learned potential PET-OMat", "space_group": "P-3m1", "cell": {"a": 5.988, "c": 8.504}, "sites": [["Cs", "1a", 0, 0, 0], ["Cs", "2d", "1/3", "2/3", 0.2538], ["Sc", "1b", 0, 0, 0.5], ["V", "2d", "1/3", "2/3", 0.704], ["O", "2d", "1/3", "2/3", 0.9041], ["O", "6i", 0.171, 0.829, 0.6414]]}}, "values": {"formation_energy_eV_per_atom": -2.759, "energy_above_hull_meV_per_atom": 0, "cohesive_energy_eV_per_atom": 5.48, "band_gap_eV": 3.54, "gap_is_direct": false, "least_direct_gap_eV": 3.64, "density_g_per_cm3": 4.43, "volume_Å3_per_atom": 18.04, "magnetic_order": "none", "dimensions_of_bonding": 3, "is_polar": false, "nearest_neighbours_Å": {"V–O": 1.66, "Sc–O": 2.13, "Cs–O": 2.94}, "neighbours": {"Cs1": "12 O (6 at 3.46 and 6 at 3.50 Å)", "Cs2": "7 O (1 at 2.94 and 6 at 3.07 Å) [6 more O at 3.61 to 3.68 Å]", "Sc": "6 O at 2.13 Å [ScO₆ octahedron]", "V": "4 O (1 at 1.66 and 3 at 1.73 Å) [VO₄ tetrahedron]", "O1": "1 V at 1.66 Å and 4 Cs (1 at 2.94 and 3 at 3.50 Å)", "O2": "1 V at 1.73 Å, 1 Sc at 2.13 Å (V–O–Sc 164°) and 3 Cs (2 at 3.07 and 1 at 3.46 Å)"}, "shortest_distances_of_other_pairs_Å": {"Cs–V": 3.43, "Sc–V": 3.82, "Cs–Sc": 3.97}, "lowest_mixture_of_other_formulas": [{"formula": "Cs5V3O10", "space_group": "P4_12_12", "share_of_atoms": 0.643, "formation_energy_eV_per_atom": -2.503, "structure_is_by_analogy": true}, {"formula": "Sc2O3", "space_group": "Ia-3", "share_of_atoms": 0.179, "formation_energy_eV_per_atom": -3.857, "structure_is_from": "the Materials Project"}, {"formula": "CsVO3", "space_group": "Pbcm", "share_of_atoms": 0.179, "formation_energy_eV_per_atom": -2.556, "structure_is_from": "the Materials Project"}], "energy_above_that_mixture_meV_per_atom": -5}, "notes_on_the_results": {"notes": ["Through its 6 O, Sc shares corners with 6 V. Through its 4 O, V shares corners with 3 Sc. That count leaves out Cs.", "The relaxed crystal is itself among the listed phases, one from OQMD.", "No moments survive from a start with parallel spins.", "The band gap is indirect, from a point near k = (0.27, 0, 0.3) to Γ. The least direct gap lies at Γ. Here k is in the reciprocal axes of the conventional cell."]}, "run_times": {"relaxation_and_ground_state": ["r²SCAN single point, 2 runs (14 atoms): 21 s (36 k-points, spin-polarised) and 22 s (240 k-points) on 4 vCPUs (Intel Xeon).", "r²SCAN relaxation (14 atoms, 36 k-points, 5 steps): 14 s on 4 vCPUs (Intel Xeon).", "r²SCAN single point with band energies, 3 runs (14 atoms, 36 k-points): from 11 s (bands at 12 k-points) to 15 s (bands at 46 k-points) on 4 vCPUs (Intel Xeon), summing to 40 s.", "Together these used 6.5 vCPU-minutes."]}}